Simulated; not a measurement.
{"formula": "Sr2Ir2Zn", "space_group": "Immm", "property": "plasma frequency and Fermi velocity", "method": {"name": "r²SCAN", "program": "The DFT code and BoltzTraP2 26.3.1", "known_error": "In our tests on 28 metals, its plasma frequencies missed the measured ones by 13% in the median and were mostly too high, most of all in the magnets Fe and FeSn, at 1.7 and 2.6 times the measured."}, "notes": ["BoltzTraP2 interpolated the bands from 308 irreducible k-points. The sums over the Fermi surface are at 300 K, without spin–orbit coupling. The plasma frequency is Drude's, unscreened. All electrons are taken to have one mean free path λ, which isn't calculated. Correlations that make electrons heavier are left out.", "These are the figures of the magnetic order that is given, and can change much with that order.", "The remaining notes are on the crystal's structure and ground state.", "The magnetic orders were compared without spin–orbit coupling, which is strong on Ir, and can change which is lowest."], "caution": "The crystal's structure or ground state is in some doubt; see the notes after the results.", "values": {"plasma_frequency_eV": 4.02, "rms_fermi_velocity_1e5_m_per_s": 5.59, "resistivity_times_mean_free_path_1e-16_ohm_m2": 18.2, "lowest_plasma_frequency_eV": 2.38, "highest_plasma_frequency_eV": 5.28, "resistivity_times_mean_free_path_along_best_axis_1e-16_ohm_m2": 11.7, "resistivity_times_mean_free_path_along_worst_axis_1e-16_ohm_m2": 45.9, "spin_polarisation_of_current_percent": -14}, "structure": {"cell": {"a": 4.42, "b": 5.356, "c": 9.619}, "sites": [["Sr", "4i", 0, 0, 0.3052], ["Ir", "4g", 0, 0.2609, 0], ["Zn", "2b", 0, 0.5, 0.5]], "relaxed_in": "r²SCAN", "starting_structure": "a calculated one from the Alexandria database"}, "ground_state": {"method": "r²SCAN", "program": "dft", "energy_above_hull_meV_per_atom": 14, "magnetic_order": "ferromagnetic", "kind_of_order_is_decided_in_this_method": false}, "notes_on_the_results": {"notes": ["The plasma frequency is 5.28 eV along b, 3.86 along a and 2.38 along c, with a root mean square of 4.02.", "The resistivity times λ is 11.7 × 10⁻¹⁶ Ω m² along b, 17.3 along a and 45.9 along c, with a harmonic mean of 18.2.", "The mean plasma frequency is 2.63 eV for the majority spin and 3.04 eV for the minority spin, which add in squares. In these sums the two spins have 0.22 and 0.23 states per eV and atom, with root-mean-square velocities of 5.25 and 5.90 × 10⁵ m/s. With one relaxation time, the current's spin polarisation is 14%, in favour of the minority spin.", "The remaining notes are on the crystal's structure and ground state.", "The magnetic order is undecided, since the lowest states are too close to rank with confidence. DFT often gives a metal weak moments that the real one lacks, so this one's may not be real.", "Spin–orbit coupling takes the ground state's largest spin moment from 0.40 to 0.19 μB."]}, "run_times": {"this_property": ["r²SCAN single point with band energies, 3 runs (5 atoms, 960 k-points, spin-polarised): from 14 s (bands at 132 k-points) to 27 s (bands at 308 k-points) on 16 vCPUs (AMD EPYC), summing to 61 s.", "BoltzTraP2, band interpolation and Boltzmann transport, 2 runs (5 atoms, 10 bands): 9 s (132 irreducible k-points) and 10 s (308 irreducible k-points) on 4 vCPUs (Intel Xeon).", "Together these used 18 vCPU-minutes."]}}